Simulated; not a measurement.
{"formula": "CuIn5Se8", "space_group": "F-43m", "property": "band gap", "method": {"name": "HSE06, without phonons or spin–orbit coupling, but for the values that name the coupling", "program": "dft", "known_error": "In our tests on 80 compounds of Cu or Ag, HSE06 missed the measured gap by 0.35 eV on average, and was usually too narrow."}, "notes": ["HSE06's band edges were sought on its k-mesh, at points where the ground state's bands lie at or near their edges, and where its own levels pointed to a narrower gap. So a place that symmetry doesn't fix is usually taken from those bands, and is only rough.", "The change that spin–orbit coupling makes to the gap is from HSE06 made self-consistent with it.", "Coordinates of k are in the reciprocal axes of the conventional cell.", "The remaining notes are on the crystal's structure and ground state.", "r²SCAN+rVV10 puts Cu's and Ag's filled d levels too high, so such a compound's gap is typically 0.6 to 1.1 eV too narrow, and can close."], "structure": {"cell": {"a": 11.21}, "sites": [["Cu", "4a", 0, 0, 0], ["In", "4c", 0.25, 0.25, 0.25], ["In", "16e", 0.6317, 0.6317, 0.6317], ["Se", "16e", 0.3843, 0.3843, 0.3843], ["Se", "16e", 0.8737, 0.8737, 0.8737]], "relaxed_in": "r²SCAN+rVV10", "starting_structure": "a calculated one from the Alexandria database"}, "values": {"band_gap_eV": 0.32, "gap_type": "indirect", "valence_top_at": "near k = (0.44, 0.44, 0)", "conduction_bottom_at": "Γ", "least_direct_gap_eV": 0.47, "least_direct_gap_at": "Γ", "band_gap_with_spin_orbit_eV": 0.27, "valence_top_with_spin_orbit_at": "near k = (0.42, 0.42, 0.42)", "least_direct_gap_with_spin_orbit_eV": 0.38}, "measured": ["Measured on CuIn5Se8 (phase not stated): band gap 1.15 eV.", "Measured on CuIn5Se8 (P-42m): band gap 1.32 eV (film).", "Measured on CuIn5Se8 (phase not stated): band gap 1.32 eV (ordered vacancy compound).", "Measured on CuIn5Se8 (phase not stated): optical gap 1.32 eV (ordered vacancy compound)."], "ground_state": {"method": "r²SCAN+rVV10", "program": "dft", "energy_above_hull_meV_per_atom": 0, "band_gap_eV": 0.0, "magnetic_order": "none"}, "run_times": {"this_property": ["HSE06 single point with band energies, 4 runs (14 atoms): from 36 s (3×3×3 k-mesh, bands at 4 k-points) to 62 s (4×4×4 k-mesh, bands at 1 k-point) on 16 vCPUs (AMD EPYC), summing to 3.2 min.", "HSE06 single point, 2 runs (14 atoms): 19 s (3×3×3 k-mesh) and 39 s (4×4×4 k-mesh) on 16 vCPUs (AMD EPYC).", "r²SCAN+SOC single point with band energies (14 atoms, 5×5×5 k-mesh, with a search for the band edges over many further k-points): 17 s on 16 vCPUs (AMD EPYC).", "HSE06+SOC single point with band energies, 4 runs (14 atoms, 3×3×3 k-mesh, bands at 2 k-points): 2.9 to 3.7 min each on 32 vCPUs, summing to 13 min.", "r²SCAN single point, 2 runs (14 atoms): 13 s (3×3×3 k-mesh) and 29 s (7×7×7 k-mesh) on 4 vCPUs (AMD EPYC).", "r²SCAN single point with band energies, 2 runs (14 atoms, 5×5×5 k-mesh): 13 s (bands at 47 k-points) and 22 s (bands at 97 k-points) on 16 vCPUs (AMD EPYC).", "r²SCAN single point with band energies (14 atoms, 5×5×5 k-mesh, bands at 9 k-points): 9 s on 4 vCPUs (AMD EPYC).", "Together these used 8.3 vCPU-hours."]}}